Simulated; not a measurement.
{"formula": "KAg2PS4", "space_group": "I-42m", "property": "the gap in a hybrid whose share of exact exchange follows the crystal's screening", "method": {"name": "a dielectric-dependent hybrid, starting from the crystal as relaxed in r²SCAN", "program": "dft", "run_in": "DD-r²SCANH with spin–orbit coupling", "in_general": "DD-r²SCANH is r²SCAN with a share 1/ε∞ of exact exchange at every range. Elements beyond Ni bring spin–orbit coupling, except beside some lanthanides. Zero-point motion, narrowing wide gaps by up to 1 eV, is omitted. Allowing for both, over 39 solids (Riemelmoser et al., 2026, Nat. Commun. 17, 8323) its mean error was 0.1 eV for gaps under 4.5 eV and 0.4 above. HSE06 rivals it only below 2 eV. The DFT code gives the permittivity and the levels, and our own scripts find the band edges among them.", "caveats": ["This hybrid has no fitted number, but its authors chose r²SCAN as its base by agreement with measured band gaps, and this crystal may have been among those compared."]}, "notes": ["The DFT code calculated the crystal as relaxed in r²SCAN, with no atom moved, in the dielectric-dependent hybrid DD-r²SCANH, which here is r²SCAN with 18.7% exact exchange at every range."], "values": {"band_gap_by_DD-r²SCANH_in_eV": 2.83, "excess_of_the_least_direct_gap_over_the_band_gap_by_DD-r²SCANH_in_eV": 0.44, "electronic_permittivity_by_r²SCAN": 5.35}, "structure": {"cell": {"a": 6.632, "c": 8.247}, "sites": [["K", "2a", 0, 0, 0], ["Ag", "4d", 0, 0.5, 0.25], ["P", "2b", 0, 0, 0.5], ["S", "8i", 0.1813, 0.1813, 0.3601]], "relaxed_in": "r²SCAN", "starting_structure": "a measured one from the Crystallography Open Database"}, "notes_on_the_results": {"notes": ["That share is the inverse of the electronic permittivity, which by perturbation theory in r²SCAN is 5.35, the mean of the principal values 4.90, 5.58 and 5.58.", "Band gap in DD-r²SCANH, with spin–orbit coupling: 2.83 eV, indirect, from the zone-boundary point k = (0, 0, 1) to Γ. The least direct gap is 3.27 eV, at the zone-boundary point k = (0, 0, 1). Without the coupling the band gap is the same. Here k is in the reciprocal axes of the conventional cell."]}, "run_times": {"this_calculation": ["r²SCAN DFPT permittivity and Born charges with their ground state (8 atoms, 5×5×5 k-mesh, 5×5×5 k-mesh for the density and further k-points of its own for the field's response): 19 s on 16 vCPUs (Intel Xeon).", "r²SCAN-based global hybrid single point with band energies (8 atoms, 75 k-points, bands at 3 k-points): 42 s on 16 vCPUs (AMD EPYC).", "r²SCAN+SOC single point with band energies (8 atoms, 45 k-points, with a search for the band edges over many further k-points): 9 s on 16 vCPUs (AMD EPYC).", "r²SCAN-based global hybrid+SOC single point with band energies (8 atoms, 75 k-points, bands at 1 k-point): 1.8 min on 16 vCPUs (AMD EPYC).", "Together these used 47 vCPU-minutes."]}}